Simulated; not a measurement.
{"formula": "Ba3(BO3)(PO4)", "space_group": "P6_3mc", "property": "quasiparticle band gap", "method": {"name": "G₀W₀ from r²SCAN, without phonons or spin–orbit coupling, but for the values that name the coupling", "program": "dft", "known_error": "In our tests on 25 oxides such as SnO₂, CaO and LaAlO₃, G₀W₀ from r²SCAN missed 12 measured band gaps by 0.4 eV on average, either way, and lay 0.3 above 13 edges of absorption."}, "notes": ["For the gap with spin–orbit coupling, each band edge is moved as the coupling moves it in r²SCAN.", "Excitons absorb light below this gap: by some tens of meV in a covalent semiconductor, by up to several tenths of an eV in an oxide, and by 1 to 4 eV where molecular ions or separate groups, such as NO₂⁻ or VO₄³⁻, hold them.", "The DFT code gives the quasiparticle levels, and our own scripts extrapolate them in plane waves and k-points and interpolate them onto a denser mesh of k-points."], "values": {"band_gap_eV": 5.85, "gap_type": "direct", "valence_top_at": "Γ", "conduction_bottom_at": "Γ", "least_direct_gap_eV": 5.85, "numerical_error_eV": 0.12, "quasiparticle_weight_at_valence_top": 0.78, "quasiparticle_weight_at_conduction_bottom": 0.87, "gap_between_the_same_states_in_r²SCAN_eV": 3.87, "gap_between_the_same_states_with_bare_exchange_eV": 12.8, "band_gap_with_spin_orbit_eV": 5.86, "least_direct_gap_with_spin_orbit_eV": 5.86}, "structure": {"cell": {"a": 5.521, "c": 14.723}, "sites": [["Ba", "2a", 0, 0, 0], ["Ba", "2b", "1/3", "2/3", 0.1213], ["Ba", "2b", "1/3", "2/3", 0.8374], ["B", "2b", "1/3", "2/3", 0.4787], ["P", "2a", 0, 0, 0.2231], ["O", "2a", 0, 0, 0.3276], ["O", "6c", 0.1511, 0.8489, 0.6866], ["O", "6c", 0.4786, 0.5214, 0.478]], "relaxed_in": "r²SCAN", "starting_structure": "a calculated one from the Materials Project"}, "ground_state": {"method": "r²SCAN", "program": "dft", "energy_above_hull_meV_per_atom": 29, "band_gap_eV": 3.87, "magnetic_order": "none"}, "notes_on_the_results": {"notes": ["On 18 k-points, with the screening and the empty bands cut off at 100 eV, G₀W₀'s gap is an unconverged 5.14 eV. Extrapolating the mesh, from 9 and 18 points, changes that by 0.00 eV. Extrapolating the basis, by runs with harder PAW files and cutoffs of up to 260 eV on a coarser mesh, and by a remainder that is fitted to higher cutoffs in small cells, changes it by +0.71 eV. The numerical error is about ±0.12 eV, mostly from the basis.", "Spin–orbit coupling changes r²SCAN's gap by under 0.02 eV."]}, "run_times": {"this_property": ["G₀W₀@r²SCAN quasiparticle energies with their ground state, 3 runs (24 atoms): from 32 s (4 k-points, 962 bands, 100 eV screening cutoff) to 81 s (9 k-points, 962 bands, 100 eV screening cutoff) on 4 vCPUs (AMD EPYC), summing to 3.0 min.", "G₀W₀@r²SCAN quasiparticle energies with their ground state, 2 runs (24 atoms): 47 s (4 k-points, 1,950 bands, 165 eV screening cutoff) and 56 s (18 k-points, 962 bands, 100 eV screening cutoff) on 16 vCPUs (AMD EPYC).", "G₀W₀@r²SCAN quasiparticle energies with their ground state (24 atoms, 4 k-points, 3,780 bands, 260 eV screening cutoff): 69 s on 60 vCPUs (Intel Xeon).", "r²SCAN single point with band energies (24 atoms, 32 k-points, bands at 4 k-points): 19 s on 4 vCPUs (AMD EPYC).", "r²SCAN+SOC single point with band energies (24 atoms, 32 k-points, with a search for the band edges over many further k-points): 25 s on 16 vCPUs (AMD EPYC).", "Together these used 1.9 vCPU-hours."]}}